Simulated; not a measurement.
{"formula": "Nb5Ge3", "space_group": "I4/mcm", "property": "Raman spectrum", "method": {"name": "harmonic modes at Γ, from force constants by perturbation theory in r²SCAN", "program": "The DFT code, with our own scripts for the modes and their symmetries", "known_error": "In our tests on 8 metals, half of 23 measured Raman lines were met within 2.1%, but three were 13 to 15% off."}, "notes": ["Only a few kinds of bond are examined in naming a mode's motion, so it may also stretch others.", "The lines' areas aren't calculated.", "The k-points can move a metal's low modes far: in our tests a denser mesh raised one by half in one metal, and made a large imaginary one real in another."], "caution": "Some of these results are doubtful; see the notes after them.", "structure": {"cell": {"a": 6.685, "c": 12.029}, "sites": [["Nb", "4c", 0, 0, 0], ["Nb", "16l", 0.1633, 0.6633, 0.1521], ["Ge", "4a", 0, 0, 0.25], ["Ge", "8h", 0.3656, 0.8656, 0]], "relaxed_in": "r²SCAN", "starting_structure": "a calculated one from the Materials Project"}, "values": {"lines_allowed_by_symmetry": 13, "strongest_line_cm-1": null, "strongest_line_percent_of_area": null, "strongest_line_efficiency_1e-9_per_cm_per_sr": null, "total_efficiency_1e-9_per_cm_per_sr": null, "lines": [{"frequency_cm-1": 125, "symmetry": "Eg", "kinetic_energy_and_motion": "Nb 69%, Ge 31%"}, {"frequency_cm-1": 152, "symmetry": "Eg", "kinetic_energy_and_motion": "Nb 77%, Ge 23%"}, {"frequency_cm-1": 157, "symmetry": "A1g", "kinetic_energy_and_motion": "Nb 83%, Ge 17%"}, {"frequency_cm-1": 170, "symmetry": "B2g", "kinetic_energy_and_motion": "Nb 87%"}, {"frequency_cm-1": 181, "symmetry": "B1g", "kinetic_energy_and_motion": "Nb 85%"}, {"frequency_cm-1": 188, "symmetry": "Eg", "kinetic_energy_and_motion": "Nb 63%, Ge 37%"}, {"frequency_cm-1": 197, "symmetry": "B2g", "kinetic_energy_and_motion": "Nb 95%"}, {"frequency_cm-1": 210, "symmetry": "A1g", "kinetic_energy_and_motion": "Nb 96%"}, {"frequency_cm-1": 233, "symmetry": "Eg", "kinetic_energy_and_motion": "Ge 64%, Nb 36%; stretches Nb–Ge"}, {"frequency_cm-1": 245, "symmetry": "B1g", "kinetic_energy_and_motion": "Ge 85%; stretches Nb–Ge"}, {"frequency_cm-1": 249, "symmetry": "Eg", "kinetic_energy_and_motion": "Nb 55%, Ge 45%; stretches Nb–Ge"}, {"frequency_cm-1": 287, "symmetry": "A1g", "kinetic_energy_and_motion": "Ge 79%, Nb 21%; stretches Nb–Ge"}, {"frequency_cm-1": 293, "symmetry": "B2g", "kinetic_energy_and_motion": "Ge 82%, Nb 18%; stretches Nb–Ge"}], "optical_modes_by_where_symmetry_allows_them": {"Raman": "3A1g + 2B1g + 3B2g + 5Eg", "infrared": "4A2u + 7Eu", "neither Raman nor infrared": "2A1u + 3A2g + 3B1u + B2u"}}, "ground_state": {"method": "r²SCAN", "program": "dft", "energy_above_hull_meV_per_atom": 0, "magnetic_order": "none"}, "notes_on_the_results": {"notes": ["In r²SCAN the crystal has no gap, so any laser would be in resonance.", "A separate calculation of its harmonic spectrum, by frozen waves, found no imaginary mode at its own wavevectors."]}, "run_times": {"this_property": ["r²SCAN DFPT Γ-point phonons with their ground state (16 atoms, 392 k-points): 28 min on 16 vCPUs (AMD EPYC)."]}}